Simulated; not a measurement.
{"formula": "Mn2Pt3Cu", "space_group": "Pmmm", "property": "magnetic ground state among collinear orders", "method": {"name": "r²SCAN", "program": "dft", "known_error": "On metals of V to Ni other than oxides and halides in our tests, it told rightly whether a magnet has a net moment or is an antiferromagnet in 82 of 96, made strong magnets' net moments 14% too large on average, and gave moments to 13 of 22 that have no magnetic order. Its competing phases and elements may have used any of our builds. Put on one zero, their energies agreed within 0.13 meV per atom in nine of ten, but about one magnetic run in fifty ended in another state."}, "notes": ["The moments are spins alone, and a site's is that within a sphere whose radius is about 0.4 of its atom's shortest bond.", "The values with spin–orbit coupling rest on a further run, with no atom moved and the spins started along c. All the others leave it out.", "Plain r²SCAN's moments in the antiferromagnetic metals that we tested were about right where the measured ones are large, but 1 to 2 μB too high where those are about 2 μB or less. Plain r²SCAN also gives moments, small or large, to many metals that have no magnetic order.", "r²SCAN's large moments on Mn made several metals' volumes over 5% too large in our tests."], "caution": "Some of these results are doubtful; see the notes after them.", "values": {"magnetic_order": "antiferromagnetic", "kind_of_order_is_decided_in_this_method": true, "net_moment_μB_per_formula_unit": 0.0, "site_moments_μB": {"Mn": [4.0, -4.0], "Cu": [0.04, -0.04]}, "with_spin_orbit": {"sizes_of_spin_moments_μB": {"Mn": 3.99}}, "without_it_on_the_same_k_points": {"sizes_of_spin_moments_μB": {"Mn": 4.01}}, "list_of_orders": [{"order": "the ground state's order (spins opposed in all of the Mn–Mn pairs at 2.81 Å, all at 2.90 Å, none at 3.65 Å and none at 5.47 Å)", "energy_meV_per_magnetic_atom": -179}, {"order": "spins opposed in all of the Mn–Mn pairs at 2.81 Å, all at 2.90 Å, none at 3.65 Å and all at 5.47 Å", "energy_meV_per_magnetic_atom": -156}, {"order": "spins opposed in all of the Mn–Mn pairs at 2.81 Å, none at 2.90 Å, none at 3.65 Å and none at 5.47 Å", "energy_meV_per_magnetic_atom": -151}, {"order": "spins opposed in all of the Mn–Mn pairs at 2.81 Å, all at 2.90 Å, all at 3.65 Å and all at 5.47 Å", "energy_meV_per_magnetic_atom": -80}, {"order": "parallel spins", "energy_meV_per_magnetic_atom": 0}]}, "structure": {"cell": {"a": 2.806, "b": 3.65, "c": 8.369}, "sites": [["Mn", "2q", 0, 0, 0.1735], ["Pt", "1f", 0.5, 0.5, 0], ["Pt", "2t", 0.5, 0.5, 0.3363], ["Cu", "1c", 0, 0, 0.5]], "relaxed_in": "r²SCAN", "starting_structure": "a calculated one from the Alexandria database"}, "ground_state": {"method": "r²SCAN", "program": "dft", "energy_above_hull_meV_per_atom": 0}, "notes_on_the_results": {"notes": ["By their coarse meshes of k-points, the list's energies can be several meV off.", "The crystal's relaxation began in space group P4/mmm with 6 atoms in the primitive cell, and didn't keep that symmetry.", "Spins are opposed in all of the Mn–Mn pairs at 2.81 Å and in all at 2.90 Å. The spins form (101) layers 0.9 to 1.7 Å apart, two up and two down.", "This is the lowest state found from 32 collinear starts. The list's distances and energies, per Mn, are from rougher runs with fewer k-points, on one structure close to the final one. With the two compared states relaxed and with the full k-points, this state lies 146 meV per Mn below parallel spins. The list leaves out further states, from −75 up.", "Parallel spins gain 66 meV per Mn by a distortion that changes the crystal's symmetry, to which an opposed order led, and the comparison allows for that."]}}